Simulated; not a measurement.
{"formula": "VPt2", "space_group": "Immm", "property": "relaxed structure and ground state", "method": {"name": "r²SCANh", "program": "dft", "in_general": "The crystal is relaxed with density functional theory in a plane-wave PAW code, using r²SCANh, a hybrid of r²SCAN with a tenth of exact exchange, with spin. DFT starts from a learned potential's guess (PET-MAD or PET-OMat) where that lies near the starting structure, and from the starting structure too where the guess goes far. A few collinear magnetic orders are tried wherever a moment survives, and the relaxation keeps the starting symmetry unless such an order lowers it. All this is at 0 K, for perfectly ordered crystals, without zero-point energy, spin–orbit coupling, a Hubbard U or long-range dispersion forces. Here r²SCAN relaxes each crystal first and searches its magnetic orders. r²SCANh then relaxes it again on a coarser k-mesh, and its energy is corrected to the usual mesh by the change that r²SCAN shows between the two. That leaves an error of about 2 meV per atom in an insulator, and up to 20 in a metal. Where both functionals give a crystal no moments and a gap of over 0.15 eV, and r²SCAN shows that the coarser mesh displaces its structure, that is corrected in the same way.", "caveats": ["In a magnetic alloy or element, r²SCANh has several states of the d orbitals, and one of lower symmetry may lie below this one. In our tests in HSE06 one did in four of eight such metals, by 0.04 to 0.21 eV per atom."]}, "notes": ["r²SCANh began from r²SCAN's result, and ran on a coarser k-mesh. Its energy is corrected to the usual mesh by the change that r²SCAN shows between the two, which in a metal leaves it uncertain by 5 to 20 meV per atom."], "values": {"volume_Å3_per_atom": 14.55, "density_g_per_cm3": 16.79, "band_gap_eV": 0.0, "magnetic_order": "antiferromagnetic", "net_spin_moment_μB_per_formula_unit": 0.0, "largest_atomic_spin_moment_μB": 1.45}, "structure": {"cell": {"a": 2.733, "b": 3.834, "c": 8.33}, "sites": [["V", "2a", 0, 0, 0], ["Pt", "4i", 0, 0, 0.3375]], "relaxed_in": "r²SCANh", "starting_structure": "a measured one from the Crystallography Open Database", "before_relaxation": {"space_group": "Immm", "cell": {"a": 2.73, "b": 3.8, "c": 8.323}, "sites": [["V", "2a", 0, 0, 0], ["Pt", "4i", 0, 0, 0.341]]}}, "measured": ["Measured at an unlisted temperature: a = 2.730 Å, b = 3.800 Å and c = 8.323 Å (Giessen and Grant, Journal of the Less-Common Metals 8, 114, 1965; COD 1538092). The relaxed volume is 1.1% larger. In the measured cell, the relaxed fractional coordinates put every atom within 0.03 Å of its measured place."], "notes_on_the_results": {"notes": ["Relaxed VPt₂: space group Immm, 3 atoms in the primitive cell, 14.55 Å³ per atom, 16.79 g/cm³", "Neighbours: V has 10 Pt (8 at 2.72 and 2 at 2.81 Å) and 2 V at 2.73 Å [cuboctahedron]. Pt has 7 Pt (1 at 2.71, 2 at 2.73 and 4 at 2.77 Å) and 5 V (4 at 2.72 and 1 at 2.81 Å) [cuboctahedron].", "Formation energy: −0.700 eV per atom, from bcc V (space group Im-3m) and fcc Pt (space group Fm-3m, ferromagnetic in the lowest state that our search found in r²SCANh, unlike the real metal).", "Magnetism: antiferromagnetic, with no net moment. Spins are opposed in all of the V–V pairs at 2.73 Å and in all at 3.83 Å. The spins form alternating (110) layers, 2.2 Å apart. The moments within atomic spheres, whose radii are about 0.4 of each atom's shortest bond and so grow with it, are V ±1.45, Pt ±0.09 μB. This order is the lowest that a search in r²SCAN found from seven collinear starts. In r²SCAN itself, the best order with opposed spins lies 49 meV per V below parallel spins.", "A second start, with a U on the open shells, didn't converge in at least one of the states that were compared. So a lower state may have been missed, which can lie 0.2 eV per atom below this one. In a magnetic alloy or element, r²SCANh has several states of the d orbitals, and one of lower symmetry may lie below this one. In our tests in HSE06 one did in four of eight such metals, by 0.04 to 0.21 eV per atom.", "This order strains the crystal by up to 0.2%, which is averaged out in the structure above.", "r²SCAN had relaxed the crystal to 14.55 Å³ per atom.", "Band gap (r²SCANh): none, so it is a metal."]}, "run_times": {"this_calculation": ["r²SCAN single point, 14 runs: from 6 s (3 atoms, 960 k-points, light settings) to 65 s (6 atoms, 480 k-points, spin-polarised, light settings) on 4 vCPUs (Intel Xeon), summing to 4.4 min.", "r²SCAN single point, 3 runs (6 atoms, 972 k-points, spin-polarised): 6 to 35 s each on 16 vCPUs, summing to 53 s.", "r²SCAN relaxation, 2 runs (3 atoms, 960 k-points, spin-polarised, 6 steps): 21 to 22 s each on 4 vCPUs (Intel Xeon).", "r²SCAN relaxation, 5 runs: from 12 s (6 atoms, 8×8×8 k-mesh, spin-polarised, 6 steps) to 38 s (3 atoms, 4,608 k-points, spin-polarised, 6 steps) on 16 vCPUs, summing to 1.7 min.", "r²SCANh single point, 2 runs: 35 s (3 atoms, 576 k-points) and 5.1 min (6 atoms, 288 k-points, spin-polarised) on 16 vCPUs.", "r²SCANh single point, with its SCF unconverged, 2 runs (6 atoms, 288 k-points, spin-polarised): 3.3 to 4.2 min each on 16 vCPUs (Intel Xeon).", "r²SCANh relaxation (6 atoms, 288 k-points, spin-polarised, 5 steps): 12 min on 16 vCPUs (AMD EPYC).", "Together these used 7.7 vCPU-hours."]}}